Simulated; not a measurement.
{"reaction": "Sb(iPr)3 → Sb(iPr)2 + iPr", "what": "Loss of iPr from triisopropylantimony as a radical, in the gas", "ligands": {"iPr": "isopropyl"}, "about": "Each species is calculated as one uncharged molecule in vacuum, in its lowest form found, whatever its form in a real solid, liquid or vapour. Molecules are chosen to fill series, and some have never been made.", "series": ["Loss of iPr from M(iPr)3 as a radical, in the gas", "Loss of X from SbX3 as a radical, in the gas", "Loss of iPr from Sb(iPr)Z2 as a radical, in the gas"], "method": {"program": "The DFT code, in Gaussian basis sets, with all electrons and scalar relativity (X2C).", "structures": "Shapes, conformers and spins were searched with the learned potential OrbMol-v2. The lowest few of each spin were then relaxed in PBE0-D3(BJ), which also gave the harmonic vibrations. That used x2c-TZVPPall on C and H, and the energies' basis on other atoms.", "energies": "Single points on those structures, each with a search for lower electronic states, in x2c-TZVPPall (quadruple zeta from K on) with added diffuse functions, and with no counterpoise correction. Open shells are unrestricted, and so is a singlet where that lowers it. Each species has the spin that is lowest in ωB97M-V, which is the main method. ωB97M(2) is a double hybrid.", "CCSD(T)": "On restricted Hartree–Fock orbitals, in x2c-TZVPPall, plus MP2's change on going to x2c-QZVPPall with added diffuse functions. Hf to Hg instead have cc-pwCVTZ-PP and cc-pwCVQZ-PP, with core potentials. The valence is correlated, with any shells just under it, and the rest is frozen. It isn't extrapolated to a complete basis.", "thermal_terms": "An ideal gas at 1 bar, of rigid rotors with PBE0-D3(BJ)'s unscaled harmonic vibrations. The entropy of modes under about 100 cm⁻¹ is damped by Grimme's formula. Only one conformer counts, so entropies and free energies of floppy molecules are rough. All the methods share these terms, and the spin–orbit shift.", "charges_and_bond_orders": "Intrinsic charges and spin populations come from the DFT code's own form of intrinsic atomic orbitals, and bond orders are Wiberg–Mayer indices in similar orbitals.", "spin_orbit_coupling": "Its shift is that of self-consistent two-component PBE0, in a triple-zeta basis with spin–orbit core potentials on heavy atoms. A light degenerate radical has its first-order lowering instead, and a free F, Cl or Br atom has its hydride's shift plus that lowering (an atom's from the DFT code's built-in PBE atom)."}, "check_against_measurements": "On 36 measured main-group bond enthalpies (nearly all to H, halogens or alkyls, and none of them to Ga or In), ωB97M-V is off by a mean of 10 kJ/mol (3.1%), and passes the marks that were set beforehand. Its changes between like molecules are 18% off, and 40 of the 40 clear ones have the right sign. The other methods' mean errors are PBE0-D3(BJ) 4.7% on 39, r²SCAN-D4 5.4% on 39, ωB97M(2) 3.3%, CCSD(T) 3.3% on 38. Cases that the two ωB97M functionals were probably fitted to don't count for those.", "check_of_the_search": "Of 139 random reactions that were searched again, with 2.5 times the effort and other random starts, 0 of 263 species and 2 of 32 saddles came out over 4 kJ/mol lower. The largest fall in a barrier was 41 kJ/mol (13%). The reaction enthalpies moved by a mean of 0.1 kJ/mol (0.04%). That leaves out 1 whose repeat hadn't ended.", "products_less_reactants": {"enthalpy_at_298_K_kJ_per_mol": {"ωB97M-V": 217.8, "PBE0-D3(BJ)": 208.3, "r²SCAN-D4": 191.0, "ωB97M(2)": 227.4, "CCSD(T)": 224.6}, "agreement": "The 5 values agree on its sign. They span 36 kJ/mol, or 17% of ωB97M-V's.", "its_parts_kJ_per_mol": {"ωB97M-V electronic energy": 231.8, "spin–orbit shift": -0.9, "PBE0-D3(BJ) zero-point energy": -16.5, "heating to 298 K": 3.5}, "PBE0-D3(BJ)_entropy_at_298_K_J_per_mol_K": 203, "ωB97M-V_Gibbs_energy_at_1_bar_kJ_per_mol": {"298 K": 157, "500 K": 116, "700 K": 75}, "D3(BJ)_dispersion's_part_of_PBE0's_value_kJ_per_mol": 22.7}, "the_broken_bond_in_PBE0-D3(BJ)": {"ligand": "iPr", "distances_Å": {"Sb–C": 2.191}, "bond_order": 0.9, "relaxed_force_constant_N_per_m": 183, "ligand's_intrinsic_charge_e": -0.21, "ligand's_Bader_charge_e": -0.33, "electronic_energy_to_part_the_unrelaxed_fragments_kJ_per_mol": 259, "their_relaxation_afterwards_kJ_per_mol": {"the rest": -4, "the ligand": -33}}, "ceilings_on_the_rate": {"method": "A rough ceiling, as no path was searched: the equilibrium constant, times the rate at which the two products would rejoin if every collision of hard spheres 5 Å across did so, and at most kT/h. A barrier to rejoining, a change of spin or the need to line up makes the real rate lower, perhaps by powers of ten. It's the forward rate alone, in the high-pressure limit, so a small molecule at a reactor's pressure can be far slower, and a surface far faster. The rates aren't checked against measurements, and an error of 10 kJ/mol changes one 8-fold at 300 °C. The methods share their entropies, whose error can be tenfold too, and isn't in the spread.", "200 °C": {"log10_of_the_rate_per_s": {"ωB97M-V": -3.6, "PBE0-D3(BJ)": -2.6, "r²SCAN-D4": -0.6, "ωB97M(2)": -4.7, "CCSD(T)": -4.4}, "spread_across_methods_in_powers_of_ten": 4.0, "in_ωB97M-V": {"set_by": "the products' parting", "ΔH_kJ_per_mol": 217, "log10_of_the_prefactor_of_exp(−ΔH/RT)_per_s": 20.3}}, "300 °C": {"log10_of_the_rate_per_s": {"ωB97M-V": 0.5, "PBE0-D3(BJ)": 1.4, "r²SCAN-D4": 3.0, "ωB97M(2)": -0.3, "CCSD(T)": -0.1}, "spread_across_methods_in_powers_of_ten": 3.3, "in_ωB97M-V": {"set_by": "the products' parting", "ΔH_kJ_per_mol": 216, "log10_of_the_prefactor_of_exp(−ΔH/RT)_per_s": 20.2}}, "400 °C": {"log10_of_the_rate_per_s": {"ωB97M-V": 3.5, "PBE0-D3(BJ)": 4.2, "r²SCAN-D4": 5.5, "ωB97M(2)": 2.7, "CCSD(T)": 2.9}, "spread_across_methods_in_powers_of_ten": 2.8, "in_ωB97M-V": {"set_by": "the products' parting", "ΔH_kJ_per_mol": 215, "log10_of_the_prefactor_of_exp(−ΔH/RT)_per_s": 20.1}}}, "species": [{"species": "Sb(iPr)3", "name": "triisopropylantimony", "formula": "C9H21Sb", "spin": "singlet", "starts_relaxed": {"by the learned potential": 32, "by DFT, until clearly higher": 2}, "in_PBE0-D3(BJ)": {"bonds_to_the_centre": [{"ligand": "iPr", "count": 3, "distances_Å": {"Sb–C": 2.191}, "bond_order": 0.9, "relaxed_force_constant_N_per_m": 183, "ligand's_intrinsic_charge_e": -0.21}], "angles_degrees": {"C–Sb–C": [95, 97, 98]}, "centre's_charge_e": {"intrinsic": 0.62, "Bader": 0.98}, "dipole_moment_D": 1.07, "highest_filled_level_eV": -6.08, "orbital_gap_eV": 5.87, "zero_point_energy_kJ_per_mol": 735.8, "entropy_at_298_K_J_per_mol_K": 514, "strongest_harmonic_infrared_bands_[cm⁻¹,km/mol]": [[1179, 26], [3022, 321], [3086, 72], [3090, 80], [3117, 111]], "atoms_Å": "Sb 0.000 0.000 0.000; C 1.649 1.267 2.298; C 1.631 1.238 0.780; C 2.957 0.732 0.235; H 2.512 1.838 2.659; H 1.735 0.260 2.716; H 0.754 1.726 2.720; H 1.439 2.246 0.399; H 3.166 -0.280 0.592; H 3.782 1.373 0.565; H 2.980 0.701 -0.856; C -1.795 0.911 -2.318; C -0.493 1.333 -1.660; C 0.646 1.381 -2.664; H -2.034 1.571 -3.159; H -2.639 0.943 -1.627; H -1.730 -0.106 -2.713; H -0.614 2.322 -1.211; H 0.864 0.390 -3.073; H 1.566 1.771 -2.226; H 0.385 2.029 -3.508; C -1.853 2.162 1.306; C -1.544 0.679 1.397; C -2.797 -0.173 1.274; H -2.550 2.461 2.097; H -2.326 2.413 0.353; H -0.959 2.781 1.403; H -1.084 0.471 2.368; H -2.579 -1.237 1.385; H -3.285 -0.039 0.305; H -3.528 0.100 2.043"}}, {"species": "Sb(iPr)2", "name": "diisopropylantimony", "formula": "C6H14Sb", "spin": "doublet", "⟨S²⟩_in_ωB97M-V": 0.754, "starts_relaxed": {"by the learned potential": 32, "by DFT, until clearly higher": 3}, "in_PBE0-D3(BJ)": {"bonds_to_the_centre": [{"ligand": "iPr", "count": 2, "distances_Å": {"Sb–C": 2.188}, "bond_order": 0.92, "relaxed_force_constant_N_per_m": 180, "ligand's_intrinsic_charge_e": -0.19}], "angles_degrees": {"C–Sb–C": [96]}, "centre's_charge_e": {"intrinsic": 0.39, "Bader": 0.64}, "centre's_intrinsic_spin_population": 1.02, "dipole_moment_D": 1.12, "highest_filled_level_eV": -5.53, "orbital_gap_eV": 3.13, "zero_point_energy_kJ_per_mol": 488.2, "entropy_at_298_K_J_per_mol_K": 430, "strongest_harmonic_infrared_bands_[cm⁻¹,km/mol]": [[1217, 27], [1495, 32], [3021, 206], [3087, 92], [3115, 93]], "atoms_Å": "Sb 0.000 0.000 0.000; C -0.174 -2.324 -2.038; C 0.650 -1.071 -1.794; C 0.617 -0.132 -2.988; H -0.109 -3.031 -1.209; H -1.230 -2.082 -2.187; H 0.171 -2.841 -2.940; H 1.687 -1.353 -1.590; H 1.233 0.756 -2.831; H 0.985 -0.636 -3.888; H -0.401 0.207 -3.200; C -0.192 -1.250 2.779; C 0.199 -1.688 1.378; C 1.593 -2.290 1.341; H 0.485 -0.479 3.157; H -1.206 -0.847 2.817; H -0.143 -2.094 3.477; H -0.524 -2.428 1.020; H 1.859 -2.662 0.350; H 2.349 -1.558 1.636; H 1.666 -3.132 2.039"}}, {"species": "iPr", "name": "isopropyl radical", "formula": "C3H7", "smiles": "C[CH]C", "spin": "doublet", "⟨S²⟩_in_ωB97M-V": 0.754}], "run_times": ["search over shapes, conformers and spins, with the learned potential OrbMol-v2, 3 runs (10 to 31 atoms): 12 to 295 s each on 4 vCPUs (AMD EPYC, Intel Xeon).", "PBE0-D3(BJ) relaxations and vibrations, in the DFT code (31 atoms): 295 s on 16 vCPUs (AMD EPYC).", "single points in four functionals, with PBE0's charges and bond orders, in the DFT code (31 atoms): 152 s on 16 vCPUs (AMD EPYC).", "PBE0-D3(BJ) relaxations and vibrations, in the DFT code (21 atoms): 461 s on 8 vCPUs (AMD EPYC).", "single points in four functionals, with PBE0's charges and bond orders, in the DFT code (21 atoms): 179 s on 8 vCPUs (AMD EPYC).", "PBE0-D3(BJ) relaxations and vibrations, in the DFT code (10 atoms): 15 s on 4 vCPUs (AMD EPYC).", "single points in four functionals, with PBE0's charges and bond orders, in the DFT code (10 atoms): 28 s on 4 vCPUs (AMD EPYC).", "PBE0 single points without and with spin–orbit coupling, in the DFT code, 2 runs (21 to 31 atoms): 26 to 107 s each on 8 vCPUs (AMD EPYC).", "CCSD(T) in a triple-zeta basis, and MP2 in a quadruple-zeta one, in the DFT code, 2 runs (21 to 31 atoms): 37 to 42 s each on one H200.", "PBE0 single points without and with spin–orbit coupling, in the DFT code (10 atoms): 13 s on 4 vCPUs (AMD EPYC).", "CCSD(T) in a triple-zeta basis, and MP2 in a quadruple-zeta one, in the DFT code (10 atoms): 24 s on 8 vCPUs (AMD EPYC).", "PBE0-D3(BJ) single points of the two unrelaxed fragments, in the DFT code (21 atoms): 18 s on 8 vCPUs (AMD EPYC)."]}